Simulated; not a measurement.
{"title": "Diffusion of Pd through β-W, as an interstitial", "series": ["Guests in β-W, between the sites", "Pd in elemental metals, between the sites"], "method": "Plane-wave PAW DFT in our DFT code, in a neutral periodic cell of the ideal crystal, of fixed size, at 0 K, with no zero-point energy or spin–orbit coupling. The learned potential PET-OMat-S 1.0 proposed starting structures, and gives none of the values. r²SCAN relaxed them with quicker settings: a 2×2×2 k-mesh, a smearing of 0.2 eV, coarser grids, larger cores for a host's late metals, and plane waves that fade out around 390 eV. r²SCAN's energies are single points at those structures, on a 5×5×5 mesh (interpolated from a coarser one) with that cutoff at 390 eV and a search for lower electronic and magnetic states, and are extrapolated from a smearing of 0.1 eV to none. PBEsol, RPBE and optB86b-vdW gave single points on the coarse mesh, with spin only where r²SCAN has moments and with those structures stretched to each one's own lattice, and take r²SCAN's correction for the mesh.", "search": "The potential found 7 forms and tried 33 paths between them. r²SCAN then made 12 relaxations, screened the saddles that could matter by single points, and made 3 climbing-image elastic bands, from bent starts. No saddle's vibrations were calculated. The search lets the guest push out a host atom that stays near, but adds no other defect to the ideal crystal. This is diffusion through the perfect lattice, while in a real film grain boundaries are often much faster.", "definitions": "The migration barrier is the highest saddle of the lowest path found on which the guest can travel without end, over the defect's lowest form. The highest saddle over the guest's own element is the solution energy plus the barrier. The guest comes from face-centred cubic Pd. A relaxation volume is by how much the defect would swell a free crystal, and directions are on the conventional cell's three axes.", "known_errors": "Against measurements, the main method's activation energies, by the lower of both routes, were 24% off on average (0.28 eV, and at worst 56% too low, for Ni in Zr) for 5 fast diffusers in Ti and Zr. Differences between guests in one host were off by 0.26 eV, which is 26% of their mean size, and 6 of the 6 over 0.3 eV had the right sign. That misses our mark for the values. The barrier wasn't checked apart from the other terms. In tests, a final mesh 1.6 times as dense moved 9 barriers by 0.01 eV on average (0.4% of their size, and 0.03 eV at most), and 21 vacancies' formation energies by 0.03 eV on average (1.4% of their size, and 0.13 eV at most). Cells of twice the size moved 14 barriers by 0.09 eV on average (3.0% of their size, and 0.39 eV at most), and 12 vacancies' formation energies by 0.07 eV on average (2.3% of their size, and 0.29 eV at most). VASP in our DFT code's place moved 7 barriers by 0.01 eV on average (0.3% of their size, and 0.02 eV at most), and 4 vacancies' formation energies by 0.01 eV on average (0.3% of their size, and 0.02 eV at most). The search can miss a lower path or form. Of 53 routes that a test searched again, twice as hard and with other potentials, 4 ended with a saddle or a resting form over 0.1 eV lower, and 2 with one that much higher, by up to 23% of the barrier. ", "host": {"name": "β-W", "structure": "A15 (the β phase)", "space_group": "Pm-3n (223)", "r²SCAN lattice constants, Å": [5.054, 5.054, 5.054], "r²SCAN bulk modulus, GPa": 314, "supercell": "128 sites, at least 14.29 Å from their images"}, "values": {"migration barrier, eV": {"r²SCAN": 0.42, "PBEsol": 0.41, "RPBE": 0.43, "optB86b-vdW": 0.42}, "solution energy, eV": {"r²SCAN": 7.61, "PBEsol": 7.29, "RPBE": 7.12, "optB86b-vdW": 7.14}, "highest saddle over the guest's own element, eV": {"r²SCAN": 8.02, "PBEsol": 7.69, "RPBE": 7.55, "optB86b-vdW": 7.56}, "highest saddle over the guest on a host's site, eV": {"r²SCAN": 7.38, "PBEsol": 7.29, "RPBE": 6.97, "optB86b-vdW": 7.08}, "directions": "That barrier is for travel in all three dimensions.", "agreement": "r²SCAN, PBEsol, RPBE and optB86b-vdW put the migration barrier from 0.41 to 0.43 eV, a spread of 5% of r²SCAN's value."}, "rates": {"about": "Each is log₁₀ of a rate in s⁻¹, as ν exp(−E/kT) with that functional's energy. ν is 1.7 THz, the frequency in a sine-shaped well of the limiting hop's r²SCAN height, length and mass. That leaves out the entropy and the number of equivalent hops, which can add two or more decades, and an error of 0.1 eV is 0.75 decades at 400 °C.", "one interstitial's passages over the highest saddle": {"100 °C": {"r²SCAN": 6.6, "PBEsol": 6.7, "RPBE": 6.4, "optB86b-vdW": 6.6}, "400 °C": {"r²SCAN": 9.1, "PBEsol": 9.2, "RPBE": 9.0, "optB86b-vdW": 9.1}, "800 °C": {"r²SCAN": 10.3, "PBEsol": 10.3, "RPBE": 10.2, "optB86b-vdW": 10.3}}}, "the lowest form, in r²SCAN": {"form": "The guest lies off the sites, 1.78 Å from the nearest.", "guest's nearest atoms' distances, Å": {"W": [2.33, 2.33, 2.33, 2.43, 2.43]}, "guest's Bader charge, e": -1.11, "guest's Bader volume, Å³": 15.3, "guest's moment, μB": 0.0, "relaxation volume, Å³": 22.0, "atoms around the guest (x y z from it, Å)": "W -0.02 1.64 -1.65; W 1.64 -0.02 1.65; W -1.65 -1.65 0.00; W 1.39 -1.42 -1.41; W -1.42 1.39 1.41; W 2.52 1.25 -1.29; W 1.25 2.52 1.29; W -2.54 1.28 -1.26; W 1.28 -2.54 1.26; W -1.27 -1.30 -2.53; W -1.30 -1.27 2.53"}, "the highest saddle, in r²SCAN": {"on a hop in which": "the guest moves 2.53 Å", "guest's nearest atoms' distances, Å": {"W": [2.21, 2.31, 2.42, 2.49, 2.76, 2.77, 2.86]}, "guest's Bader charge, e": -1.09, "guest's Bader volume, Å³": 15.1, "guest's moment, μB": 0.0, "relaxation volume, Å³": 21.9, "atoms around the guest (x y z from it, Å)": "W 2.20 -0.26 -0.10; W -1.66 -0.18 -1.60; W -1.57 1.18 1.41; W -1.51 -1.48 1.31; W -0.06 2.39 -1.38; W 1.27 -0.17 2.45; W 1.22 2.31 1.16; W 1.25 -0.18 -2.60; W -0.05 -2.67 -1.36; W 1.23 -2.66 1.17"}, "path": {"about": "Energies here are r²SCAN's with the quicker settings, over form A, which is the lowest with the final ones. These hops can be repeated without end, and each round advances the guest by 2.53 Å along [1 0 0] on average.", "forms": {"A": {"energy, eV": 0.0, "form": "The guest lies off the sites, 1.78 Å from the nearest."}}, "hops": [{"from": "A", "to": "A", "in which": "the guest moves 2.53 Å", "top, eV": 0.4}]}, "run_times": ["r²SCAN relaxation of the perfect supercell, in our DFT code (128 atoms): 149 s on 16 vCPUs (AMD EPYC).", "r²SCAN single points at the full cutoff, on the fine mesh with a search for lower electronic states, and on the coarse mesh, in our DFT code (128 atoms): 1,585 s on 16 vCPUs (AMD EPYC).", "single points in PBEsol, RPBE, optB86b-vdW, in our DFT code (128 atoms): 244 s on 8 vCPUs (AMD EPYC).", "relaxations of a reference crystal or molecule in each functional, in our DFT code, 6 runs (1 to 8 atoms): 4 to 27 s each on 8 vCPUs (AMD EPYC, Intel Xeon).", "a search for forms and paths with the learned potential PET-OMat-S 1.0, which only proposes structures (129 atoms): 424 s on 8 vCPUs (Intel Xeon).", "a stretch of the search for the lowest path, which is many r²SCAN relaxations and elastic bands, in our DFT code (129 atoms): 202 s on one H100.", "r²SCAN single points at the full cutoff, on the fine mesh with a search for lower electronic states, and on the coarse mesh, in our DFT code, 3 runs (129 atoms): 42 to 49 s each on one H100.", "single points in PBEsol, RPBE, optB86b-vdW, in our DFT code (129 atoms): 28 s on one H100."]}